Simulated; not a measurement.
{"formula": "ScCoNiSn", "space_group": "F-43m", "property": "magnetic moments under pressure", "method": {"name": "r²SCAN, from cells of slightly less and more volume with the shape and atoms relaxed, at 0 K", "program": "dft", "known_error": "In our tests of r²SCAN on three strongly magnetic metals, the net moment's fall with pressure was within 12% of the measured one in two of them, but three times too small in YFe₂, and in 29 crystals whose d ln m/d ln V was 1 or more, another meta-GGA found no magnetic order in half, and typically differed by a factor of two in the rest."}, "notes": ["The values leave out spin–orbit coupling.", "The remaining notes are on the crystal's structure and ground state.", "r²SCAN puts the magnetic metals Cr, Fe and Co too low in energy beside many of their compounds, so one that has been made can seem unstable, most of all where that element is among its competing phases.", "r²SCAN can give a metal moments that are too large, or that the real one lacks, and can choose the wrong order."], "structure": {"cell": {"a": 6.241}, "sites": [["Sc", "4a", 0, 0, 0], ["Co", "4c", 0.25, 0.25, 0.25], ["Ni", "4d", 0.75, 0.75, 0.75], ["Sn", "4b", 0.5, 0.5, 0.5]], "relaxed_in": "r²SCAN", "starting_structure": "a calculated one from the Materials Project"}, "values": {"log_moment_slope_with_log_volume": 0.77, "hydrostatic_bulk_modulus_GPa": 133}, "ground_state": {"method": "r²SCAN", "program": "dft", "energy_above_hull_meV_per_atom": 22, "magnetic_order": "ferromagnetic"}, "notes_on_the_results": {"notes": ["With 2% less and more volume (steps of 0.02 in ln V), and the shape and atoms relaxed, in the same magnetic order, the pressure changes by +2.78 and −2.54 GPa, which is a bulk modulus of 133 GPa.", "The integral of the spin density's size, which is 0.63 μB per atom, changes by −1.54% when squeezed and by +1.55% when stretched, so d ln m/d ln V is 0.77. The net moment changes by −0.005 and +0.004 μB per formula unit."]}, "run_times": {"this_property": ["r²SCAN relaxation in a fixed cell, 3 runs (4 atoms, 15×15×15 k-mesh, spin-polarised, 1 step): 9 to 11 s each on 16 vCPUs (AMD EPYC), summing to 31 s."]}}